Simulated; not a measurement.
{"formula": "SrMgZnF6", "space_group": "P-31c", "property": "large polarons", "method": {"name": "r²SCAN, by Fröhlich's model and Feynman's solution of it, from the band masses, the Born charges and the vibrations at Γ", "program": "dft", "known_error": "In our tests on six simple semiconductors and halides, the electrons' coupling lay within 20% of the value that follows from measurements in five (listed by Devreese, arXiv:cond-mat/0004497) and was half of it in CuCl (whose measured phonon we took from memory), and holes, edges of d or f bands and compounds of Pb, Bi or Po weren't tested."}, "notes": ["Masses are in electron masses, at the polar phonons' energy from each band edge, and α is the Fröhlich coupling. The model leaves out short-range forces, which can trap a carrier whatever its α.", "Here k is in the reciprocal vectors of the cell that is given.", "The remaining notes are on the crystal's structure and ground state.", "The gap of a halide in r²SCAN is typically 25 to 35% too narrow, by our tests."], "structure": {"cell": {"a": 5.268, "c": 10.397}, "sites": [["Sr", "2b", 0, 0, 0], ["Mg", "2c", "1/3", "2/3", 0.25], ["Zn", "2d", "2/3", "1/3", 0.25], ["F", "12i", 0.0065, 0.3696, 0.1439]], "relaxed_in": "r²SCAN", "starting_structure": "a calculated one from the Alexandria database"}, "values": {"electron_frohlich_coupling": 4.47, "electron_polaron_binding_meV": 214, "electron_polaron_mass_m_e": 1.7, "hole_frohlich_coupling": null, "hole_polaron_binding_meV": null, "hole_polaron_mass_m_e": null, "mean_longitudinal_polar_phonon_meV": 45}, "ground_state": {"method": "r²SCAN", "program": "dft", "energy_above_hull_meV_per_atom": 17, "magnetic_order": "none"}, "notes_on_the_results": {"notes": ["ε∞ is 2.07 and ε₀ is 6.69, and 1/ε∞ − 1/ε₀, as a mean over directions, is 0.334. The longitudinal polar modes that screen most lie between 19 and 66 meV. One mean stands for them only roughly.", "Electrons, at Γ: the conductivity mass is 0.55, and α uses ⟨√m⟩² = 0.55. Summed over the polar modes, α is 4.47, and with a mean phonon of 45 meV the length √(ħ/2mω) is 12.4 Å. The polaron is bound by 214 meV, and its mass is 1.7.", "Holes, at Γ: the conductivity mass is 8.6, and α uses ⟨√m⟩² = 8.1, over 2 bands. Summed over the polar modes, α is 17.17, and with a mean phonon of 45 meV the length √(ħ/2mω) is 3.2 Å. The polaron is bound by 1530 meV, and its mass is 15000. The bands' mixing, which is left out, would make the polaron heavier. By direction and band, the masses run from about 3.9 to 17 or more, so one mass stands for them only roughly. The polaron's binding and mass are unsure, since so strongly coupled a carrier may well trap itself and hop, which a large polaron's model doesn't describe. None of these numbers for the holes counts as a value, since in r²SCAN another valley at a point near k = (0.67, −0.33, 0.49), or a flat stretch of the band, lies within 0.05 eV of their edge, and the model leaves that out."]}, "run_times": {"this_property": ["r²SCAN DFPT Γ-point phonons, permittivity and Born charges with their ground state (18 atoms, 48 k-points, further k-points of its own for the field's response): 34 s on 16 vCPUs (AMD EPYC).", "r²SCAN single point with band energies (18 atoms, 48 k-points, bands at 56 k-points): 8 s on 16 vCPUs (AMD EPYC).", "r²SCAN single point with band energies, 2 runs (18 atoms, 48 k-points, bands at 21 k-points): 14 s each on 4 vCPUs (AMD EPYC).", "Together these used 13 vCPU-minutes."]}}